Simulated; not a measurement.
{"film": "amorphous In–Ga–Zn oxide (In:Ga:Zn = 1:3:2)", "defect": "one F in place of an O", "series": "F atoms in place of O in amorphous In–Ga–Zn oxide (In:Ga:Zn = 1:3:2), from site to site", "method": "Plane-wave PAW DFT in our DFT code, at the one k-point (¼, ¼, ¼) and at the film's own fixed lattice. r²SCAN found the structures, with the middle of a smooth cutoff at 330 eV in the searches and then at 540 eV. HSE06, DD-PBE0 and HISS are single points at those structures, at 510 eV. DD-PBE0 has 1/ε∞ = 0.294 of exact exchange, by the film's calculated ε∞, and HISS is a double range-separated hybrid. An even number of electrons was relaxed without spin, and then tested for a lower magnetic state in r²SCAN, but not in the hybrids. \"HSE06, relaxed\" is no single point, but has each structure converged again in HSE06. At each charge DFT relaxed starting structures about the site. Where a first round of those gave a form of the wanted sort, with an even number of electrons, a learned potential proposed more. The lowest form of that sort was taken, which needn't be the lowest in the cell. Where hops were searched, it then settled, step by step, into any lower minimum that it reaches with its charge kept, either over less than 0.2 eV or, if that minimum is no hop away, by a way no higher than its lowest hop. The film wasn't annealed about it. At +1 it's the ion F⁻ at the chosen O's site, or within 2.5 Å of it. At −1, r²SCAN searched for a form that traps two further electrons on metals, of which one lies within 4.2 Å of that site or of the ion. Where there is none, or the level (+1/−1) lies over the conduction edge, it's a shallow donor as far as this search shows, and any such trap is at most metastable. Its starts had the ion at or beside its site, so that form and level are for an ion that has had no time to diffuse away. Parting into a neutral vacancy and a distant ion is often lower, and is estimated apart, where both were calculated. That adds the vacancy's formation energy to that of the added ion that is its cell's lowest in r²SCAN, with no interaction or barrier. Charge 0 wasn't searched, since all three traps of one electron that we tested gave it to the band in a larger cell. A formation energy has the Fermi level at the same method's conduction edge, counts F from ½F₂ and O from ½O₂ at rest, and has Kumagai and Oba's correction for a charge's images. A level (q/q′) is the Fermi level at which those charges' lowest forms tie. Unless they say otherwise, levels are counted from the same method's conduction edge in the perfect cell, with its atoms at rest, so a positive one is in the band. The valence edge is that cell's highest filled level, and a level under it means that the holes would rather be in the band. Two charges' forms may lie at different places, and what is calculated from both then includes the energy of that move. The edges are from a 2×2×2 mesh through Γ. Electrons that spread over more than a quarter of the atoms are the band's, and give no value. Atoms' charges and spins, lengths and harmonic wavenumbers are r²SCAN's, the last with all but the defect's own atoms held. A free energy adds the ideal gases, those atoms' modes and an O₂'s spin states, less the chosen O's three modes for each O of the film that those atoms include or replace, and no other change in the film's vibrations or edges. To see whether the glass itself had relaxed, each of r²SCAN's forms was undone and relaxed, which can miss a gain. A form one hop away wasn't, and may include one. It's the end of a hop that was recorded, and others may end lower. In, Ga and Zn count as bonded to O, F or N within 2.65, 2.35 and 2.5 Å, and to Cl within 0.35 more. Two anions are bonded within 2.1 Å, or 2.3 with Cl. A metal's count of O leaves out an added O₂. Its bond to O is broken or made if it passes that length by 0.15 Å on both sides. Coordinates are in Å from the middle of the defect's anions, or from the O that has most of a lone hole, as are a form's distances to the chosen site and to other forms. The film's change leaves out any atom that is added or taken out, with its bonds.", "film's_making": "The film is modelled by 8 cubic, periodic and stoichiometric cells of 168 atoms, with no surface and no hydrogen of their own. A learned potential cooled each from a melt, at 10 K/ps from 1,900 to 700 K, at no pressure. r²SCAN relaxed the cells to zero pressure, though a cube keeps a shear stress of about 1 GPa, and aged them: it put a vacancy (neutral, and +2) or a proton at each O, or a hydride beside each metal atom, relaxed, undid that and relaxed again, and kept any form that was over 0.04 eV lower with no O–O or metal–metal bond. A wider search can still find lower ones. A sputtered or ALD film isn't made so, and its structure may differ.", "known_errors": "At 30 sites of ten such defects in three compositions, r²SCAN's search was repeated with up to twice the starts and other random shakes. Of their 55 forms, 51 kept their energy within 0.05 eV. The other four differed by 0.3 to 0.5 eV (20 to 35% of r²SCAN's mean gap), two each way, so a search can miss a lower form. The two that fell were among the five traps beside F or Cl, so the level (+1/−1) may well be too high, there by 0.15 eV. In cells four times as large, relaxed again in r²SCAN at the lower cutoff and with no new search, 55 formation energies moved by 0.13 eV, and 39 levels by 0.12 (root mean squares; both about 9% of that gap). Those of charged added O, of two holes and of two trapped electrons moved by up to 0.5. At the same structures, 16 r²SCAN levels differed in VASP by 0.04 eV, and 47 formation energies by 0.08 (root mean squares; 3 and 6% of that gap). From each method's conduction edge, 27 two-electron levels of added O, and of N, F or Cl in an O's place, lay on average 0.60 eV higher in r²SCAN than in the RPA with G₀W₀'s edge, and 0.42 higher in HSE06 (20 and 14% of G₀W₀'s gap). DD-PBE0's and HISS's differed from the RPA's by 2 and 4% of it (root mean squares).", "lab_check": "No energy or level of this defect in an amorphous film was compared with a measurement, so those and their trends with composition are unchecked. In crystals, the enthalpies of making ZnF₂ and GaF₃ from their metals' oxides and F₂, with O₂ given off, were compared with measured ones, at 298 K and with r²SCAN's harmonic modes. HSE06's were 2.5% off (0.05 eV for each F; a root mean square), within our bar of 0.2 eV, r²SCAN's and DD-PBE0's 3%, and HISS's 6%. In crystalline In₂O₃ and ZnO, r²SCAN's search found no form that traps further electrons. That agrees with measured films of In₂O₃ and (Mg,Zn)O, in which F is a shallow donor, though most of their F gives no carrier. HSE06's gap of amorphous InGaZnO₄ is 21% under measured ones, and DD-PBE0's and HISS's are 8 to 9% over.", "cell": {"atoms": "In12 Ga36 Zn24 O96", "side_Å": 12.77, "film's_density_g/cm³": 5.48}, "site": "cell 6, site 122 (Ga2Zn2), an O that was chosen at random, apart from its cell's others", "that_O_in_the_perfect_film": {"its_metals_(and_how_many_O_each_has)": "Ga at 1.84 Å (4 O), Zn at 1.98 Å (4 O), Ga at 2.01 Å (5 O), Zn at 2.16 Å (5 O)", "Bader_charge_e": -1.31, "electron's_potential_energy_over_the_mean_at_O_eV": -0.49, "atoms_within_3.5_Å_of_it_xyz": "O 0.00 0.00 0.00; Ga 1.60 0.85 0.32; Zn -1.59 0.19 1.17; Ga -0.02 -1.98 -0.32; Zn -0.96 0.77 -1.78; O -0.65 -1.29 -2.08; O 0.27 -2.29 1.65; O 2.79 -0.53 0.58; O 1.72 2.20 -0.98; O -2.95 -0.31 -0.04; O -1.26 1.77 2.19; O -1.89 2.38 -0.97; O 1.80 2.15 1.66; O 1.56 -2.97 -0.59; O -1.54 -3.06 -0.18; O -2.01 -1.12 2.55; Zn -2.71 -1.20 -1.78"}, "cell's_gap_eV": {"r²SCAN": 1.71, "HSE06": 2.84, "DD-PBE0": 3.98, "HISS": 3.83, "HSE06, relaxed": 2.96}, "calculated_static_permittivity_in_the_correction": 11.3, "charges": [{"charge": "+1", "starting_structures": "26", "it_is": "a fluoride ion", "its_anions": [{"atom": "F", "its_metals_(and_how_many_O_each_has)": "Ga at 1.86 Å (3 O), Zn at 2.07 Å (3 O), Zn at 2.24 Å (4 O)", "Bader_charge_e": -0.8}], "from_the_chosen_site_Å": 0.65, "film's_change": {"furthest_move": "Zn by 0.73 Å", "move_over_0.5_Å": "1 Zn and 1 O", "bonds_broken": "2 Zn–O", "bonds_made": "1 Zn–O"}, "atoms_within_3.5_Å_xyz": "F 0.00 0.00 0.00; Ga 1.82 0.33 0.22; Zn -1.63 -0.45 1.20; Zn -1.05 0.13 -1.98; O -0.31 -1.78 -1.88; O -1.27 1.11 2.19; O 1.96 1.61 -1.10; O -1.96 1.72 -1.07; O 0.47 -2.43 1.35; O 1.90 1.54 1.61; Ga 0.06 -2.89 -0.43; Ga -1.69 2.26 0.77; O -2.86 -1.06 -0.06; O 2.84 -1.16 0.32; Zn 0.44 1.05 3.08; O 0.27 0.61 -3.35; O -0.39 3.39 0.25", "its_own_atoms'_wavenumbers_cm⁻¹": [474, 276, 206], "formation_energy_eV": {"r²SCAN": -0.36, "HSE06": -0.12, "DD-PBE0": 0.33, "HISS": 0.2, "HSE06, relaxed": -0.06}, "of_which_the_images'_correction_in_r²SCAN_eV": 0.14, "to_add_for_a_free_energy_eV": {"against": "1 bar of F₂ and 0.2 bar of O₂", "100 °C": -0.06}}, {"charge": "−1", "starting_structures": "43, of which 21 shared their charge with a band, or had no bond to hold it and 1 trapped their charge on other atoms", "it_is": "a fluoride ion, with two electrons trapped near it", "its_anions": [{"atom": "F", "its_metals_(and_how_many_O_each_has)": "Ga at 1.83 Å (3 O), Zn at 2.09 Å (4 O)", "Bader_charge_e": -0.79}], "trapped_electrons": {"of_the_highest_filled_level": "Zn with 2 O has 20% (and gains 0.67 e), Zn with 3 O has 15% (and gains 0.34 e), In with 5 O has 6% (and gains 0.21 e)", "closest_of_those_metals": "Zn–Zn at 2.45 Å, against 3.52 in the perfect film"}, "from_the_chosen_site_Å": 0.63, "film's_change": {"furthest_move": "O by 1.56 Å", "move_over_0.5_Å": "2 O and 2 Zn", "bonds_broken": "5 Zn–O", "bonds_made": "1 Ga–O and 4 Zn–O"}, "atoms_within_3.5_Å_xyz": "F 0.00 0.00 0.00; Ga 1.79 0.39 0.07; Zn -1.88 -0.02 0.91; O -0.33 -1.89 -2.06; O 0.58 -2.51 1.22; O 1.94 1.63 1.44; O 2.05 1.65 -1.25; O -1.32 1.33 2.26; Ga 0.14 -2.88 -0.57; O 2.88 -1.08 0.18; O -2.84 -1.17 -0.23; Zn 0.48 1.12 2.92; O -2.77 1.60 -0.09; O -1.85 -1.58 2.27; Ga -1.76 2.67 0.96", "its_own_atoms'_wavenumbers_cm⁻¹": [502, 206, 163], "trapped_electrons'_Kohn–Sham_level_from_the_conduction_edge_eV": {"r²SCAN": -0.71, "HSE06": -1.4, "DD-PBE0": -2.4, "HISS": -1.98, "HSE06, relaxed": -1.44}, "formation_energy_eV": {"r²SCAN": 1.14, "HSE06": 0.93, "DD-PBE0": 0.49, "HISS": 0.74, "HSE06, relaxed": 0.9}, "of_which_the_images'_correction_in_r²SCAN_eV": 0.07, "to_add_for_a_free_energy_eV": {"against": "1 bar of F₂ and 0.2 bar of O₂", "100 °C": -0.08}}], "between_the_charges'_forms_in_r²SCAN_Å": {"+1 and −1": 0.2}, "levels_from_the_conduction_edge_eV": {"(+1/−1)": {"r²SCAN": 0.75, "HSE06": 0.53, "DD-PBE0": 0.08, "HISS": 0.27, "HSE06, relaxed": 0.48}}, "stablest_of_these_charges_at_the_conduction_edge,_before_any_hop": {"r²SCAN": "+1", "HSE06": "+1", "DD-PBE0": "+1", "HISS": "+1", "HSE06, relaxed": "+1"}, "those_methods_agree_on_it": true, "formation_energy_of_this_site's_bare_vacancy,_before_any_settling_elsewhere,_by_charge_eV": {"+2": {"r²SCAN": 3.6, "HSE06": 3.8, "DD-PBE0": 4.77, "HISS": 4.71, "HSE06, relaxed": 3.92}, "0": {"r²SCAN": 3.86, "HSE06": 3.69, "DD-PBE0": 3.81, "HISS": 4.18, "HSE06, relaxed": 3.71}}, "energy_of_filling_it_from_½F₂,_with_electrons_at_the_conduction_edge_eV": {"from charge 0 to +1": {"r²SCAN": -4.23, "HSE06": -3.81, "DD-PBE0": -3.47, "HISS": -3.98, "HSE06, relaxed": -3.76}, "from charge +2 to +1": {"r²SCAN": -3.96, "HSE06": -3.92, "DD-PBE0": -4.44, "HISS": -4.51, "HSE06, relaxed": -3.98}}, "if_it_parts_into_that_vacancy_and_a_distant_ion": {"added_ions_compared_in_this_cell": 2, "formation_energy_of_the_lowest_at_−1_eV": {"r²SCAN": -3.65, "HSE06": -3.68, "DD-PBE0": -4.24, "HISS": -4.42, "HSE06, relaxed": -3.7}, "its_sum_with_the_neutral_vacancy's_eV": {"r²SCAN": 0.21, "HSE06": 0.01, "DD-PBE0": -0.43, "HISS": -0.24, "HSE06, relaxed": 0.01}, "that_sum_over_the_searched_form_at_−1_eV": {"r²SCAN": -0.93, "HSE06": -0.92, "DD-PBE0": -0.92, "HISS": -0.98, "HSE06, relaxed": -0.89}, "level_(+1/−1)_with_that_sum,_from_the_conduction_edge_eV": {"r²SCAN": 0.29, "HSE06": 0.07, "DD-PBE0": -0.38, "HISS": -0.22, "HSE06, relaxed": 0.03}}, "notes": ["In r²SCAN, HSE06, DD-PBE0, HISS and relaxed HSE06 it's a shallow donor here, unless the ion can leave its site behind, and this form at −1 is at most metastable."], "note_on_the_runs": "A run of rough relaxations has up to four, with the time of all and the steps of the longest.", "run_times": ["rough r²SCAN relaxations of a search, in our DFT code, 29 runs (168 atoms): 145 to 3,620 s each on 4 vCPUs (AMD EPYC, Intel Xeon).", "relaxations with a learned potential, and not DFT (168 atoms): 4 s on one shared H100.", "r²SCAN relaxation and single point, in our DFT code, 3 runs (168 atoms): 164 to 346 s each on 8 vCPUs (AMD EPYC, Intel Xeon).", "single points in HSE06, DD-PBE0, HISS, with the search for lower states, in our DFT code, 2 runs (168 atoms): 670 to 722 s each on 16 vCPUs (AMD EPYC).", "HSE06 relaxation and single point, in our DFT code, 2 runs (168 atoms): 402 to 443 s each on 16 vCPUs (AMD EPYC).", "r²SCAN force constants by finite differences, in our DFT code, 3 runs (168 atoms): 238 to 360 s each on 8 vCPUs (AMD EPYC, Intel Xeon).", "the molecule F₂ in each method, with its modes, in our DFT code (2 atoms): 341 s on 8 vCPUs (Intel Xeon).", "the molecule O₂ in each method, in our DFT code (2 atoms): 68 s on one H200.", "rough r²SCAN relaxations of a search, in our DFT code (168 atoms): 54 s on 8 vCPUs (AMD EPYC).", "single points in HSE06, DD-PBE0, HISS, with the search for lower states, in our DFT code (168 atoms): 40 s on one H200.", "HSE06 relaxation and single point, in our DFT code (168 atoms): 32 s on one H200.", "single points in r²SCAN, HSE06, DD-PBE0, HISS, with the search for lower states, in our DFT code (168 atoms): 119 s on one H200.", "single points in HSE06, with the search for lower states, in our DFT code (168 atoms): 43 s on one H200."]}